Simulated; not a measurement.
{"formula": "Ge4Se3S", "space_group": "P-1", "property": "a dopant's or impurity's charge states, levels and formation energy", "of": {"defect": "Ti on Ge's site", "site": ["Ge", "2i", 0.2418, 0.616, 0.6208]}, "series": ["Guests on Ge's site in Ge4Se3S (P-1)", "Ti on Ge's site in different crystals"], "results": {"r²SCAN+rVV10": {"method": {"name": "r²SCAN+rVV10 supercell at one k-point, searched from several starting structures in PBEsol, corrected for its size, and set against HSE06's band edges, with the energies of the states that are stable or nearly so from a larger supercell of 144 atoms at four k-points", "program": "VASP 6.6.1 for the supercells and the alignment of the band edges, and our DFT code for the host's permittivities, gap in HSE06 and competing phases, with our own scripts for the search, the relaxations and the size correction", "known_error": "As it's run here, against 45 measured levels of 3d metals on a site (19 in Si or Ge), this method was 0.21 eV off on average, or 17% of the gap (101% at worst), and mostly too high, where guessing mid-gap is 24% off. Any that it didn't find in the gap (8) count as at its edge. That missed our pass mark, since it often mistook the change from one guest to another. As it's run here, 30 levels of 3d metals were 0.19 eV from measured ones on average, or 22% of their mean depth, and mostly too high. Any that it didn't find in the gap (1) count as at its edge. The tests of the method as it's run here weren't blind: the calculation, and our rules for which values count, were refined after results on those cases had been seen, though nothing was fitted to them. With earlier builds and no larger supercell, a blind test passed our mark on 28 levels of Ti to Cu, nearly all in tetrahedral semiconductors, whose depths were 0.18 eV from measured ones on average (21% of the mean depth), though both in gaps of over 3.5 eV were 0.8 eV too high. Formation energies were checked only for 8 interstitial 3d metals in Si, and were 0.43 eV (16%) from measured ones on average, and mostly too low.", "formation_energies": "They are VASP's, all lowered by 0.05 eV, which is our DFT code's difference from it on single points at a charge of 0, each with its own elements. That is because VASP's PAW files here are lighter."}, "values": {"host_band_gap_in_HSE06_eV": 1.46, "stable_charges": [1, 0, -1], "transition_levels": [{"charges": "+1/0", "above_valence_band_eV": 0.66, "below_conduction_band_eV": 0.79}, {"charges": "0/-1", "above_valence_band_eV": 1.2, "below_conduction_band_eV": 0.26}], "formation_energy_with_fermi_level_at_valence_band_top_eV": {"+2": -1.89, "+1": -1.91, "0": -1.25, "-1": -0.05, "-2": 1.42}, "formation_energy_with_fermi_level_in_mid_gap_eV": -1.25, "growth_for_these_energies": {"chemical_potentials_from_elements_at_0_K_eV": {"Ti": 0.0, "Ge": 0.0}}, "unpaired_electrons": {"+1": 1, "0": 2, "-1": 3}, "capture_of_a_carrier": {"charge_before": 1, "captures": "electron", "zero_phonon_line_eV": 0.79, "relaxation_energy_eV": 0.2, "mean_phonon_energy_meV": 21, "huang_rhys_factor": 9.6, "classical_barrier_to_nonradiative_capture_eV": 0.44, "emission_peak_if_radiative_eV": 0.59, "emission_width_at_300_K_eV": 0.25}}, "bader_charges": {"method": "Bader's partition of r²SCAN+rVV10's density in our DFT code, on VASP's structures and spins, in units of e. They are usually much smaller than formal charges.", "by_the_cell's_charge": {"+1": {"guest": 1.57, "atom_that_it_replaces": 0.74, "nearest_neighbours": [{"element": "Se", "count": 3, "mean_charge": -0.77, "in_the_perfect_crystal": -0.68}, {"element": "S", "count": 1, "mean_charge": -0.93, "in_the_perfect_crystal": -0.86}]}, "0": {"guest": 1.39, "atom_that_it_replaces": 0.74, "nearest_neighbours": [{"element": "Ge", "count": 1, "mean_charge": 0.61, "in_the_perfect_crystal": 0.74}, {"element": "Se", "count": 3, "mean_charge": -0.8, "in_the_perfect_crystal": -0.68}, {"element": "S", "count": 1, "mean_charge": -0.97, "in_the_perfect_crystal": -0.86}]}, "−1": {"guest": 1.29, "atom_that_it_replaces": 0.74, "nearest_neighbours": [{"element": "Ge", "count": 2, "mean_charge": 0.54, "in_the_perfect_crystal": 0.74}, {"element": "Se", "count": 3, "mean_charge": -0.8, "in_the_perfect_crystal": -0.68}, {"element": "S", "count": 1, "mean_charge": -0.98, "in_the_perfect_crystal": -0.86}]}}}, "second_code": {"method": "Our DFT code repeated the stable states in r²SCAN+rVV10 as single points on VASP's structures and spins, with its own PAW files and its own energies of the elements. It then searched each for a lower electronic state, with the spin free and the atoms held. The structures, the band edges, any change in a larger supercell and any hydrogen-like estimate are taken from the first calculation, so those aren't checked.", "levels_above_valence_band": {"(+1/0)": {"VASP_eV": 0.66, "dft_eV": 0.67, "difference_as_percent_of_the_gap": 0.3}, "(0/−1)": {"VASP_eV": 1.2, "dft_eV": 1.23, "difference_as_percent_of_the_gap": 1.7}}, "formation_energy_from_the_elements_in_mid_gap": {"VASP_eV": -1.2, "dft_eV": -1.25, "difference_as_percent": -4.2}, "search_by_charge": {"+1": "It found no state more than 0.05 eV lower.", "0": "It found no state more than 0.05 eV lower.", "−1": "It found no state more than 0.05 eV lower."}}}, "HSE06": {"method": {"name": "HSE06 supercell at one k-point, with the atoms relaxed from where r²SCAN+rVV10 left them after a search in PBEsol, and corrected for its size, with r²SCAN+rVV10's changes of energy in a larger supercell of 144 atoms at four k-points", "program": "Our DFT code, after the semilocal runs in VASP 6.6.1, with our own scripts for the search, the relaxations and the size correction", "known_error": "As it's run here, against 45 measured levels of 3d metals on a site (19 in Si or Ge), this method was 0.18 eV off on average, or 16% of the gap (101% at worst), where guessing mid-gap is 24% off. Any that it didn't find in the gap (7) count as at its edge. That missed our pass mark, since it often mistook the change from one guest to another. As it's run here, 30 levels of 3d metals were 0.18 eV from measured ones on average, or 21% of their mean depth. Any that it didn't find in the gap (5) count as at its edge. The tests of the method as it's run here weren't blind: the calculation, and our rules for which values count, were refined after results on those cases had been seen, though nothing was fitted to them."}, "values": {"host_band_gap_eV": 1.46, "stable_charges": [1, 0, -2], "further_charges_may_be_stable": true, "transition_levels": [{"charges": "+1/0", "above_valence_band_eV": 0.62, "below_conduction_band_eV": 0.85}, {"charges": "0/-2", "above_valence_band_eV": 1.4, "below_conduction_band_eV": 0.07}], "capture_of_a_carrier": {"charge_before": 1, "captures": "electron", "zero_phonon_line_eV": 0.85, "relaxation_energy_eV": 0.19, "mean_phonon_energy_meV": 29, "huang_rhys_factor": 6.7, "classical_barrier_to_nonradiative_capture_eV": 0.55, "emission_peak_if_radiative_eV": 0.65, "emission_width_at_300_K_eV": 0.25}}}, "DD-RSH-CAM": {"method": {"name": "DD-RSH-CAM supercell at one k-point, with the atoms relaxed from where r²SCAN+rVV10 left them after a search in PBEsol, and corrected for its size, with r²SCAN+rVV10's changes of energy in a larger supercell of 144 atoms at four k-points", "program": "Our DFT code, after the semilocal runs in VASP 6.6.1, with our own scripts for the search, the relaxations and the size correction", "known_error": "As it's run here, against 42 measured levels of 3d metals on a site (19 in Si or Ge), this method was 0.23 eV off on average, or 19% of the gap (89% at worst), where guessing mid-gap is 24% off. Any that it didn't find in the gap (7) count as at its edge. That missed our pass mark, since it often mistook the change from one guest to another. It gave no value for 3 more. As it's run here, 27 levels of 3d metals were 0.44 eV from measured ones on average, or 51% of their mean depth. We count that as a miss. Any that it didn't find in the gap (7) count as at its edge. It gave no value for 3 more, which may be the harder ones. The tests of the method as it's run here weren't blind: the calculation, and our rules for which values count, were refined after results on those cases had been seen, though nothing was fitted to them."}, "values": {"host_band_gap_eV": 1.41, "stable_charges": [1, 0], "transition_levels": [{"charges": "+1/0", "above_valence_band_eV": 0.54, "below_conduction_band_eV": 0.87}], "capture_of_a_carrier": {"charge_before": 1, "captures": "electron", "zero_phonon_line_eV": 0.87, "relaxation_energy_eV": 0.21, "mean_phonon_energy_meV": 28, "huang_rhys_factor": 7.5, "classical_barrier_to_nonradiative_capture_eV": 0.52, "emission_peak_if_radiative_eV": 0.66, "emission_width_at_300_K_eV": 0.26}}}}, "agreement": "The functionals r²SCAN+rVV10, HSE06 and DD-RSH-CAM agree that this defect can turn positive (a donor level), but not on whether it can also turn negative (an acceptor level): in r²SCAN+rVV10 it is stable at a charge of +1, 0 and −1; in HSE06 at +1, 0 and −2; in DD-RSH-CAM at +1 and 0. A level counts here however deep it is, and needn't dope the crystal. Further charges may be stable in HSE06. The one level that can be compared is (+1/0): r²SCAN+rVV10, HSE06 and DD-RSH-CAM put it 45%, 42% and 38% of the way up their gaps, and differ by 7% of the gap. These results aren't independent: the hybrids start from r²SCAN+rVV10's structures and spins, or from each other's, and try no other charge, and r²SCAN+rVV10 takes HSE06's band edges.", "formation_energy_from_the_elements_in_mid_gap": {"about": "The guest comes from its element at 0 K, and any atom that it replaces returns to its own, so no compound limits their chemical potentials. The Fermi level is in the middle of HSE06's gap, and each method has its own lowest charge there. The elements have r²SCAN's structures and magnetic orders in each method, but for weak moments and moves worth under 0.05 eV, and any change that r²SCAN found in a larger supercell is added in each. Unless it's noted otherwise, the r²SCAN and rev-vdW-DF2 values are VASP's, shifted by our DFT code's difference from it on single points in r²SCAN. The HSE06 value comes from the same code and supercells as its levels, with no dispersion forces. The rev-vdW-DF2 value comes from single points in VASP on r²SCAN's structures and spins, at each charge within 0.5 eV of the lowest in r²SCAN. HSE06's and rev-vdW-DF2's formation energies haven't been checked against measurements. The charge in mid-gap is 0 in r²SCAN+rVV10, 0 in HSE06, +1 in rev-vdW-DF2. HSE06's value rests on elemental Ti, and a hybrid is poorly suited to a metal with partly filled d bands.", "r²SCAN+rVV10": {"program": "VASP, shifted towards our DFT code", "charge": 0, "energy_eV": -1.25}, "HSE06": {"program": "our DFT code", "charge": 0, "energy_eV": -1.59, "by_charge_with_fermi_level_at_valence_band_top_eV": {"+1": -2.21, "0": -1.59, "−2": 1.2}}, "rev-vdW-DF2": {"program": "VASP, shifted towards our DFT code", "charge": 1, "energy_eV": -0.57}, "agreement": {"on_the_sign": "they agree", "spread_eV": 1.02, "spread_as_percent_of_the_mean_size": 90}}, "explaining_quantities": {"about": "These are for the first supercell, and the charges that came out stable, except those whose energy is only an estimate. Each functional relaxes from the last one's structure, and stops once it's predicted to gain under 8 meV more (16 in r²SCAN, after its first step), so distances may be a few hundredths of an Å off its own minimum, or still the last one's. One k-point can split bonds that should be equal, by as much as 6% for a soft centre in a narrow gap, and so a splitting of that size doesn't show a real distortion. A guest's move off its site may be false too. Orbitals are Kohn–Sham ones at the supercell's one k-point, which misses the band edges, and count from that functional's own valence-band top with no correction for the cell's charge, so they aren't transition levels. The nearest atoms needn't all be bonded.", "host_band_edges_on_r²SCAN+rVV10's_structure_with_the_mean_potentials_aligned": {"r²SCAN+rVV10": {"valence_band_top_eV": 0.0, "conduction_band_bottom_eV": 1.1}, "HSE06": {"valence_band_top_eV": -0.16, "conduction_band_bottom_eV": 1.3}}, "host_static_permittivity_in_r²SCAN_principal_values": [17.0, 17.6, 21.9], "r²SCAN+rVV10": {"moments_and_shares": "within VASP's atomic spheres", "nearest_atoms_of_the_replaced_atom_Å": {"S": [2.44], "Se": [2.57, 2.59]}, "by_charge": {"+1": {"nearest_atoms_Å": {"S": [2.38], "Se": [2.6, 2.64, 2.75]}, "guest_off_its_site_Å": 0.53, "largest_move_of_a_host_atom_Å": 0.47, "the_cell's_moment_μB": 1, "moment_on_the_guest_μB": 0.91, "highest_filled_orbital": {"eV": -0.11, "percent_on_the_guest": 57}, "lowest_empty_orbital": {"eV": 0.69, "percent_on_the_guest": 78}}, "0": {"nearest_atoms_Å": {"S": [2.47], "Se": [2.62, 2.69, 2.72], "Ge": [2.95, 3.07]}, "guest_off_its_site_Å": 0.62, "largest_move_of_a_host_atom_Å": 0.5, "the_cell's_moment_μB": 2, "moment_on_the_guest_μB": 1.43, "highest_filled_orbital": {"eV": 0.52, "percent_on_the_guest": 79}, "lowest_empty_orbital": {"eV": 1.2, "percent_on_the_guest": 59}}, "-1": {"nearest_atoms_Å": {"S": [2.52], "Se": [2.62, 2.67, 2.74], "Ge": [2.83, 2.85]}, "guest_off_its_site_Å": 0.7, "largest_move_of_a_host_atom_Å": 0.54, "the_cell's_moment_μB": 3, "moment_on_the_guest_μB": 1.59, "highest_filled_orbital": {"eV": 0.86, "percent_on_the_guest": 63}, "lowest_empty_orbital": {"eV": 1.25, "percent_on_the_guest": 4}}}}, "HSE06": {"moments_and_shares": "Hirshfeld's and Voronoi's, in our DFT code", "nearest_atoms_of_the_replaced_atom_Å": {"S": [2.43], "Se": [2.57, 2.57]}, "by_charge": {"+1": {"nearest_atoms_Å": {"S": [2.39], "Se": [2.59, 2.63, 2.73]}, "guest_off_its_site_Å": 0.53, "largest_move_of_a_host_atom_Å": 0.47, "the_cell's_moment_μB": 1, "moment_on_the_guest_μB": 0.97, "highest_filled_orbital": {"eV": -0.2, "percent_on_the_guest": 2}, "lowest_empty_orbital": {"eV": 1.35, "percent_on_the_guest": 51}}, "0": {"nearest_atoms_Å": {"S": [2.51], "Se": [2.64, 2.73, 2.76], "Ge": [3.01, 3.09]}, "guest_off_its_site_Å": 0.57, "largest_move_of_a_host_atom_Å": 0.42, "the_cell's_moment_μB": 2, "moment_on_the_guest_μB": 1.67, "highest_filled_orbital": {"eV": 0.07, "percent_on_the_guest": 62}, "lowest_empty_orbital": {"eV": 1.62, "percent_on_the_guest": 2}}, "-2": {"nearest_atoms_Å": {"S": [2.5], "Se": [2.61, 2.74, 2.76], "Ge": [2.7, 2.71]}, "guest_off_its_site_Å": 0.71, "largest_move_of_a_host_atom_Å": 0.53, "the_cell's_moment_μB": 2, "moment_on_the_guest_μB": 1.55, "highest_filled_orbital": {"eV": 0.65, "percent_on_the_guest": 7}, "lowest_empty_orbital": {"eV": 1.63, "percent_on_the_guest": 2}}}}, "DD-RSH-CAM": {"moments_and_shares": "Hirshfeld's and Voronoi's, in our DFT code", "nearest_atoms_of_the_replaced_atom_Å": {"S": [2.43], "Se": [2.58, 2.58]}, "by_charge": {"+1": {"nearest_atoms_Å": {"S": [2.4], "Se": [2.6, 2.63, 2.73]}, "guest_off_its_site_Å": 0.53, "largest_move_of_a_host_atom_Å": 0.47, "the_cell's_moment_μB": 1, "moment_on_the_guest_μB": 0.99, "highest_filled_orbital": {"eV": -0.18, "percent_on_the_guest": 1}, "lowest_empty_orbital": {"eV": 1.43, "percent_on_the_guest": 32}}, "0": {"nearest_atoms_Å": {"S": [2.54], "Se": [2.66, 2.75, 2.8], "Ge": [3.03, 3.1]}, "guest_off_its_site_Å": 0.53, "largest_move_of_a_host_atom_Å": 0.36, "the_cell's_moment_μB": 2, "moment_on_the_guest_μB": 1.72, "highest_filled_orbital": {"eV": -0.12, "percent_on_the_guest": 4}, "lowest_empty_orbital": {"eV": 1.57, "percent_on_the_guest": 2}}}}}, "structure": {"host": {"relaxed_in": "r²SCAN+rVV10", "relaxed_by": "our DFT code", "cell": {"a": 5.879, "b": 5.879, "c": 11.485, "alpha": 101.76, "beta": 102.22, "gamma": 100.71}, "sites": [["Ge", "2i", 0.1277, 0.246, 0.1248], ["Ge", "2i", 0.2418, 0.616, 0.6208], ["Ge", "2i", 0.2437, 0.8702, 0.3798], ["Ge", "2i", 0.3627, 0.2547, 0.8678], ["Se", "2i", 0.2075, 0.697, 0.1512], ["Se", "2i", 0.2975, 0.8064, 0.8498], ["Se", "2i", 0.3033, 0.2989, 0.3545], ["S", "2i", 0.1889, 0.2112, 0.6502]], "starting_structure": "an ordered model of a disordered alloy, made by putting other elements into a structure from the Materials Project or the Crystallography Open Database and relaxing it with the learned potential PET-OMat"}, "defect_in_r²SCAN+rVV10": {"supercell_vectors_Å": [[-11.759, 0.017, -0.021], [3.539, -2.952, -10.849], [-3.71, -11.548, 0.007]], "the_16_nearest_atoms_from_the_guest_by_charge_Å": {"+1": [["S", -0.14, -2.27, 0.7], ["Se", 2.43, 0.66, 0.64], ["Se", -0.48, 0.63, 2.52], ["Se", 1.26, -0.87, -2.28], ["Ge", -2.1, -0.27, -2.13], ["Ge", 0.05, 2.37, -2.08], ["Se", -3.47, 0.65, 0.73], ["Ge", -2.54, -2.66, 0.44], ["S", -1.2, 3.62, 0.78], ["S", -2.29, 2.07, -2.55], ["Ge", 2.36, 3.2, 0.44], ["Ge", 0.36, -2.54, 3.11], ["Ge", 2.78, 0.32, 3.17], ["Ge", 1.29, -3.46, -2.08], ["Ge", 3.8, -0.35, -2.0], ["Ge", -2.92, 0.28, 3.2]], "0": [["S", -0.1, -2.35, 0.74], ["Se", 2.43, 0.63, 0.76], ["Se", -0.59, 0.61, 2.56], ["Se", 1.24, -0.91, -2.24], ["Ge", -2.16, -0.32, -1.98], ["Ge", 0.01, 2.32, -2.01], ["Ge", -2.47, -2.68, 0.48], ["Se", -3.6, 0.66, 0.83], ["S", -1.26, 3.59, 0.86], ["Ge", 2.33, 3.14, 0.52], ["S", -2.33, 2.04, -2.45], ["Ge", 0.29, -2.54, 3.15], ["Ge", 1.26, -3.49, -1.99], ["Ge", 2.71, 0.32, 3.28], ["Ge", 3.78, -0.4, -1.94], ["Ge", 3.37, -2.6, 0.58]], "-1": [["S", -0.13, -2.38, 0.82], ["Se", 2.41, 0.6, 0.83], ["Se", 1.26, -0.98, -2.14], ["Se", -0.61, 0.6, 2.61], ["Ge", -0.07, 2.19, -1.8], ["Ge", -2.13, -0.32, -1.86], ["Ge", -2.49, -2.69, 0.57], ["Se", -3.63, 0.64, 0.93], ["Ge", 2.31, 3.11, 0.6], ["S", -2.4, 2.02, -2.36], ["S", -1.3, 3.59, 0.97], ["Ge", 0.23, -2.55, 3.21], ["Ge", 1.25, -3.55, -1.89], ["Ge", 3.8, -0.47, -1.87], ["Ge", 3.33, -2.6, 0.69], ["Ge", 2.66, 0.31, 3.37]]}}}, "notes": {"on all the methods": ["Charges from +2 to −2 were calculated, in a supercell of 64 atoms whose images lie 11.8 Å apart. There, at one mean-value k-point, away from Γ, VASP relaxed 117 defect structures with PBEsol, and then, with r²SCAN+rVV10, the best at each charge that the defect held. A relaxation stops, often at its first step in the second functional, once it is predicted to gain under 4 meV more in the first or 8 meV in the second (16 after its first step), and that gain is counted. One that runs out of steps may have up to 50 meV left. The size correction (after Kumagai and Oba) uses a static permittivity of 17 to 22 by axis. Of the structures in PBEsol, 44 began from random distortions on the reported site, at charges of +2, +1, 0, −1 and −2, and one of these came to no usable end. Where PBEsol left other forms near the best there, the lowest few were relaxed in r²SCAN+rVV10 too. Last, eight in PBEsol began from the best structure of a nearby charge. That stage found no clearly lower state that is counted. Since the first supercell's size can decide between close structures, one more of them, at a charge of +2, was relaxed in r²SCAN+rVV10 in a larger one too. No clearly lower state came of that. Each of three sites of Ge had its own search through the charges. The numbers here are for the site Ge2, on which the defect costs least in r²SCAN+rVV10, to within 0.05 eV, at a charge of 0. Of the four sites that Ge has, only three were calculated.", "The levels on the other sites are only for information, and are from r²SCAN+rVV10's energies in the first supercell, counted from HSE06's valence-band top. On Ge1 it costs 0.20 eV more in mid-gap, and has (+2/+1) at 0.21 eV; (+1/0) at 0.65 eV. On Ge3 it costs 0.12 eV more in mid-gap, and has (+2/+1) at 0.24 eV; (+1/0) at 0.52 eV; (0/−2) at 1.20 eV.", "Only the nearest neighbours are listed, so longer bonds may be left out.", "An element's sites are numbered in the order in which the structure lists them.", "Every value leaves out spin–orbit coupling, which in r²SCAN+rVV10 hardly changes the host's gap.", "The host was relaxed with its symmetry kept. On a coarser k-mesh that both codes took, VASP's gap with the supercell's PAW files differs from our DFT code's in HSE06 by −0.006 eV (−0.4%), and in DD-RSH-CAM by +0.026 eV (+1.8%).", "DD-RSH-CAM's share of exact exchange comes from the electronic permittivity in r²SCAN, and wasn't made self-consistent. Fitted to the screening in the random-phase approximation on r²SCAN's bands, its inverse range is 1.24 Å⁻¹.", "The search can still miss a lower structure. In 91 settled defects of a random sample, twelve further random starting structures at each charge that they held lowered the least energy at some Fermi level by over 0.1 eV in 11, in r²SCAN's first supercell. The median of those falls was 0.4 eV (17% of the gap), and the largest 1.9 eV. Counting unstable charges too, 27 of 424 states fell by over 0.1 eV. This record's values include no such further random structures.", "To scale any error here, 0.1 eV is 6.9% of this crystal's gap in HSE06. The tests and other runs of ours that the methods' notes cite mostly used earlier builds of the programs."], "on r²SCAN+rVV10": ["Aligned by the mean electrostatic potential, HSE06's valence-band top lies 0.16 eV below r²SCAN+rVV10's, and its conduction-band bottom 0.19 eV above r²SCAN+rVV10's, whose gap is 1.10 eV with the supercell's settings. Unless it is said below, a deep level stays put while those edges move, so its depth changes by that edge's shift.", "With r²SCAN+rVV10, VASP also relaxed the states that are stable or nearly so in a larger supercell, of 144 atoms whose images lie 15.6 Å apart, and corrected them likewise. That changed their energies by −0.10 eV at +2, −0.06 eV at +1, −0.06 eV at 0, −0.11 eV at −1 and −0.12 eV at −2. In that cell they and the perfect crystal were last relaxed with four k-points in place of one, which by itself changed their energies by up to 0.07 eV, except that a state with a trapped or a widely spread carrier kept one, and takes that change from a state without it. The results include those changes, while the structures and the relaxation that follows a capture are the first cell's. Any other charge takes the change of the nearest one that was repeated. Counting from the valence-band top, the first cell alone gave (+1/0) at 0.65 eV; (0/−1) at 1.26 eV.", "At a charge of +1, with one unpaired electron and 84% of the atoms' spin on one Ti, it has 1 S at 2.38 Å and 3 Se at 2.60 to 2.75 Å, where Ge had 1 S at 2.44 Å and 2 Se at 2.57 Å, and lies 0.5 Å off the site. At a charge of 0, with two unpaired electrons and 84% of the atoms' spin on one Ti, it has 1 S at 2.47 Å, 3 Se at 2.62 to 2.72 Å and 1 Ge at 2.95 Å, where Ge had 1 S at 2.44 Å and 2 Se at 2.57 Å, and lies 0.6 Å off the site. At a charge of −1, with three unpaired electrons and 72% of the atoms' spin on one Ti, it has 1 S at 2.52 Å, 3 Se at 2.62 to 2.74 Å and 2 Ge at 2.84 Å, where Ge had 1 S at 2.44 Å and 2 Se at 2.57 Å, and lies 0.7 Å off the site.", "At a charge of +2 it or the atoms near it can rearrange, but the best such structure that was found misses being stable by 0.02 eV where it comes nearest: it has 3 Se at 2.39 to 2.69 Å and 2 S at 2.42 to 2.56 Å, where Ge had 1 S at 2.44 Å and 2 Se at 2.57 Å, and lies 0.8 Å off the site.", "At a charge of +1 the defect can capture an electron from the conduction-band bottom, which frees 0.79 eV. The atoms then move, by 2.7 amu^½ Å in mass-weighted distance, and give 0.20 eV to phonons, so the emission peaks at 0.59 eV. Of that relaxation, 0.05 eV is the correction for the cell's size, mostly for the ions' polarisation beyond it. The motion and its forces are only those within the cell. By the forces that set off that motion, the phonons' mean energy is 21 meV, and so the Huang–Rhys factor is 9.6. That makes the band 0.15 eV wide at half its height in the cold, and 0.25 eV at 300 K. The two states' parabolas cross 0.44 eV up, which is the classical barrier to capture without light. Any error in HSE06's gap passes into these energies. Stiff modes rule the phonons' mean energy, so the Huang–Rhys factor is a lower bound. This isn't the light of a transition within Ti's own d or f shells, which wasn't calculated. In our tests of an earlier version of this method in GaN, emission peaks were 0.15 to 0.9 eV too low, or 4 to 26% of its gap. This capture's relaxation rests on one k-point in the first supercell, and has no usable check on more. ", "Where Ti has a partly filled d or f shell, its levels are less sure, since r²SCAN misplaces such a shell.", "At a charge of −2, where it isn't stable, the last carriers may be the band's own, which only so small a cell holds near the defect.", "The formation energies count from the elements at 0 K, and not from a real growth, since a compound that limits that is held out so that predictions can be checked on it. So they don't tell how readily the defect forms, and may be below zero."], "on HSE06": ["Our DFT code then relaxed the perfect cell and five of the defect's structures in HSE06, on the same lattice but without dispersion forces. The perfect cell's atoms moved by up to 0.02 Å, which gained 0.02 eV, and the defect's structures were given the same moves beforehand. The valence-band top and the gap of 1.47 eV are HSE06's by our DFT code for the crystal's own cell, whose atoms were relaxed likewise, but on a k-mesh and with its symmetry kept. That widened the gap by 0.01 eV.", "At each structure's end our DFT code searched for a lower electronic state, with the net spin free. The atoms were held in that search, so it can miss a state that is lower only once they have moved. For the states that count it found none more than 0.03 eV lower.", "With r²SCAN+rVV10, VASP also relaxed the states that are stable or nearly so in a larger supercell, of 144 atoms whose images lie 15.6 Å apart, and corrected them likewise. That changed their energies by −0.10 eV at +2, −0.06 eV at +1, −0.06 eV at 0, −0.11 eV at −1 and −0.12 eV at −2. In that cell they and the perfect crystal were last relaxed with four k-points in place of one, which by itself changed their energies by up to 0.07 eV, except that a state with a trapped or a widely spread carrier kept one, and takes that change from a state without it. HSE06 wasn't run in that cell, and its energies at those charges are given the same changes. Any other charge takes the change of the nearest one that was repeated.", "As the Fermi level rises through the gap, the defect's charge goes from +1 to 0, then −2. (+1/0) lies 0.62 eV above the valence-band top and 0.85 eV below the conduction-band bottom. (0/−2) lies 1.40 eV above the valence-band top and 0.07 eV below the conduction-band bottom. It takes more than one electron at once, but there the charge −1 lies 0.06 eV higher, so near that a negative U isn't shown.", "Counting from the valence-band top, the study from r²SCAN+rVV10's energies, in HSE06's gap of 1.46 eV on r²SCAN's structure, has (+1/0) at 0.66 eV; (0/−1) at 1.20 eV.", "At a charge of +1, with one unpaired electron and 89% of the atoms' spin on one Ti, it has 1 S at 2.39 Å and 3 Se at 2.59 to 2.73 Å, where Ge had 1 S at 2.44 Å and 2 Se at 2.56 Å, and lies 0.5 Å off the site. At a charge of 0, with two unpaired electrons and 83% of the atoms' spin on one Ti, it has 1 S at 2.51 Å, 3 Se at 2.64 to 2.76 Å and 1 Ge at 3.01 Å, where Ge had 1 S at 2.44 Å and 2 Se at 2.56 Å, and lies 0.6 Å off the site. At a charge of −2, with two unpaired electrons and 77% of the atoms' spin on one Ti, it has 1 S at 2.50 Å, 3 Se at 2.61 to 2.76 Å and 2 Ge at 2.70 Å, where Ge had 1 S at 2.44 Å and 2 Se at 2.56 Å, and lies 0.7 Å off the site.", "At a charge of +2 it can rearrange, but the best such structure that was found misses being stable by 0.28 eV where it comes nearest: it has 3 Se at 2.34 to 2.66 Å and 2 S at 2.40 to 2.54 Å, where Ge had 1 S at 2.44 Å and 2 Se at 2.56 Å, and lies 0.8 Å off the site.", "The defect's own relaxation in HSE06 gained 0.04 eV at +2, 0.02 eV at +1, 0.05 eV at 0, 0.05 eV at −1 and 0.05 eV at −2.", "At a charge of +1 the defect can capture an electron from the conduction-band bottom, which frees 0.85 eV. The atoms then move, by 2.5 amu^½ Å in mass-weighted distance, and give 0.19 eV to phonons, so the emission peaks at 0.65 eV. Of that relaxation, 0.05 eV is the correction for the cell's size, mostly for the ions' polarisation beyond it. The motion and its forces are only those within the cell. By the forces that set off that motion, the phonons' mean energy is 29 meV, and so the Huang–Rhys factor is 6.7. That makes the band 0.18 eV wide at half its height in the cold, and 0.25 eV at 300 K. The two states' parabolas cross 0.55 eV up, which is the classical barrier to capture without light. Any error in HSE06's gap passes into these energies. Stiff modes rule the phonons' mean energy, so the Huang–Rhys factor is a lower bound. This isn't the light of a transition within Ti's own d or f shells, which wasn't calculated. This hybrid's light, as it's calculated here, wasn't checked against measurement. This capture's relaxation rests on one k-point in the first supercell, and has no usable check on more. ", "Where Ti has a partly filled d or f shell, its levels are less sure, since its starting structures and spins come from semilocal functionals, and a hybrid too can misplace such a shell. That near the conduction-band bottom, and at so high a charge, (0/−2) may not lie in the gap at all, given the error of the correction for the cell's size."], "on DD-RSH-CAM": ["Our DFT code then relaxed the perfect cell and five of the defect's structures in DD-RSH-CAM, on the same lattice but without dispersion forces. The perfect cell's atoms moved by up to 0.02 Å, which gained 0.01 eV, and the defect's structures were given the same moves beforehand. The valence-band top and the gap of 1.41 eV are DD-RSH-CAM's by our DFT code for the crystal's own cell, whose atoms were relaxed likewise, but on a k-mesh and with its symmetry kept. That hardly changed the gap. DD-RSH-CAM's share of exact exchange falls from 100% at short range to 8% at long range, which is the inverse of the crystal's electronic permittivity, and is half way between at 0.4 Å.", "At each structure's end our DFT code searched for a lower electronic state, with the net spin free. The atoms were held in that search, so it can miss a state that is lower only once they have moved. For the states that count it found none more than 0.03 eV lower.", "With r²SCAN+rVV10, VASP also relaxed the states that are stable or nearly so in a larger supercell, of 144 atoms whose images lie 15.6 Å apart, and corrected them likewise. That changed their energies by −0.10 eV at +2, −0.06 eV at +1, −0.06 eV at 0, −0.11 eV at −1 and −0.12 eV at −2. In that cell they and the perfect crystal were last relaxed with four k-points in place of one, which by itself changed their energies by up to 0.07 eV, except that a state with a trapped or a widely spread carrier kept one, and takes that change from a state without it. DD-RSH-CAM wasn't run in that cell, and its energies at those charges are given the same changes. Any other charge takes the change of the nearest one that was repeated.", "As the Fermi level rises through the gap, the defect's charge goes from +1 to 0. (+1/0) lies 0.54 eV above the valence-band top and 0.87 eV below the conduction-band bottom. No negative state was found to be stable in the gap (though the crossing (0/−2) lies only 0.01 eV inside the conduction band).", "Counting from the valence-band top, the study from r²SCAN+rVV10's energies, in HSE06's gap of 1.5 eV, has (+1/0) at 0.66 eV; (0/−1) at 1.20 eV. That puts (+1/0) 0.79 eV and (0/−1) 0.26 eV below HSE06's conduction-band bottom.", "At a charge of +1, with one unpaired electron and 90% of the atoms' spin on one Ti, it has 1 S at 2.40 Å and 3 Se at 2.60 to 2.73 Å, where Ge had 1 S at 2.44 Å and 2 Se at 2.57 Å, and lies 0.5 Å off the site. At a charge of 0, with two unpaired electrons and 86% of the atoms' spin on one Ti, it has 1 S at 2.54 Å, 3 Se at 2.66 to 2.80 Å and 1 Ge at 3.03 Å, where Ge had 1 S at 2.44 Å and 2 Se at 2.57 Å, and lies 0.5 Å off the site.", "At a charge of +2 it can rearrange, but the best such structure that was found misses being stable by 0.43 eV where it comes nearest: it has 3 Se at 2.37 to 2.66 Å and 2 S at 2.40 to 2.51 Å, where Ge had 1 S at 2.44 Å and 2 Se at 2.57 Å, and lies 0.8 Å off the site.", "The defect's own relaxation in DD-RSH-CAM gained 0.05 eV at +2, 0.02 eV at +1, 0.08 eV at 0, 0.11 eV at −1 and 0.08 eV at −2.", "At a charge of +1 the defect can capture an electron from the conduction-band bottom, which frees 0.87 eV. The atoms then move, by 2.6 amu^½ Å in mass-weighted distance, and give 0.21 eV to phonons, so the emission peaks at 0.66 eV. Of that relaxation, 0.05 eV is the correction for the cell's size, mostly for the ions' polarisation beyond it. The motion and its forces are only those within the cell. By the forces that set off that motion, the phonons' mean energy is 28 meV, and so the Huang–Rhys factor is 7.5. That makes the band 0.18 eV wide at half its height in the cold, and 0.26 eV at 300 K. The two states' parabolas cross 0.52 eV up, which is the classical barrier to capture without light. Any error in DD-RSH-CAM's gap passes into these energies. Stiff modes rule the phonons' mean energy, so the Huang–Rhys factor is a lower bound. This isn't the light of a transition within Ti's own d or f shells, which wasn't calculated. This hybrid's light, as it's calculated here, wasn't checked against measurement. This capture's relaxation rests on one k-point in the first supercell, and has no usable check on more. ", "Where Ti has a partly filled d or f shell, its levels are less sure, since its starting structures and spins come from semilocal functionals, and a hybrid too can misplace such a shell."]}, "run_times": ["HSE06 single point, with a search for lower states, in our DFT code, 2 runs (64 atoms): 949 to 1,074 s each on 8 vCPUs (Intel Xeon).", "HSE06 relaxation, with a search for lower states, in our DFT code, 6 runs (64 atoms): 195 to 2,371 s each on 8 vCPUs (AMD EPYC, Intel Xeon).", "HSE06 band edges of the host in our DFT code, 2 runs (16 atoms): 47 to 88 s each on 16 vCPUs (Intel Xeon).", "HSE06 relaxation of the host's own cell in our DFT code (16 atoms): 236 s on 8 vCPUs (Intel Xeon).", "DD-RSH-CAM single point, with a search for lower states, in our DFT code, 2 runs (64 atoms): 412 to 628 s each on 8 vCPUs (AMD EPYC).", "DD-RSH-CAM relaxation, with a search for lower states, in our DFT code, 6 runs (64 atoms): 579 to 5,765 s each on 8 vCPUs (AMD EPYC, Intel Xeon).", "DD-RSH-CAM band edges of the host in our DFT code, 2 runs (16 atoms): 44 to 118 s each on 16 vCPUs (Intel Xeon).", "DD-RSH-CAM relaxation of the host's own cell in our DFT code (16 atoms): 495 s on 8 vCPUs (Intel Xeon).", "HSE06 single point of a reference in our DFT code, 2 runs (2 atoms): 20 to 21 s each on 8 vCPUs (AMD EPYC).", "r²SCAN+rVV10 single point, with a search for lower states, in our DFT code, 4 runs (64 atoms): 80 to 229 s each on 8 vCPUs (AMD EPYC, Intel Xeon).", "r²SCAN+rVV10 single point of a reference in our DFT code, 2 runs (2 atoms): 3 to 7 s each on 8 vCPUs (AMD EPYC)."]}